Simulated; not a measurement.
{"formula": "MgNbIr2", "space_group": "I4/mmm", "property": "electric field gradients and quadrupole couplings", "method": {"name": "r²SCAN", "program": "dft", "known_error": "These runs use's own PAW data, which differ from the ground state's."}, "notes": ["The gradients are for atoms at rest. Vzz is the tensor's principal value of largest size. A coupling is the size of eQVzz/h, for the isotope's tabulated quadrupole moment Q (Stone, IAEA, INDC(NDS)-0833, 2021).", "Spin–orbit coupling is left out, which can move the gradients at and beside Ir. In our tests it moved some heavy elements' by next to nothing, and Bi's in Bi₂Se₃ by over half."], "caution": "Some of these results are doubtful; see the notes after them.", "values": {"sites": {"Mg": {"Vzz_1e21_V_per_m2": 0.13, "asymmetry": 0.0, "isotope": "25Mg", "quadrupole_coupling_size_MHz": 0.627, "highest_NQR_line_MHz": 0.188}, "Nb": {"Vzz_1e21_V_per_m2": -0.89, "asymmetry": 0.0, "isotope": "93Nb", "quadrupole_coupling_size_MHz": 6.87, "highest_NQR_line_MHz": 1.15}, "Ir": {"Vzz_1e21_V_per_m2": 8.0, "asymmetry": 0.0, "Vzz_axis": "along c", "isotope": "191Ir", "quadrupole_coupling_size_MHz": 158, "highest_NQR_line_MHz": 78.9}}}, "structure": {"cell": {"a": 4.21, "c": 6.973}, "sites": [["Mg", "2a", 0, 0, 0], ["Nb", "2b", 0, 0, 0.5], ["Ir", "4d", 0, 0.5, 0.25]], "relaxed_in": "r²SCAN", "starting_structure": "a calculated one from the Alexandria database"}, "ground_state": {"method": "r²SCAN", "program": "dft", "energy_above_hull_meV_per_atom": 0, "magnetic_order": "none", "kind_of_order_is_decided_in_this_method": null}, "notes_on_the_results": {"notes": ["By Löwdin's projections in the DFT code, Ir's d orbitals hold 8.14 electrons, and dxy + dx²−y² − (dxz + dyz)/2 − dz² is −0.12, with z along the axis of Vzz. These counts move charge from anions to cations, so they compare only between sites with like neighbours, and to about 0.03 electron. A positive imbalance makes Vzz more positive, but uneven p orbitals, which aren't counted, often outweigh it.", "The gradient at Ir is less sure than the known error says.", "At Mg and Nb, a coarser mesh of k-points may change the gradient by up to a quarter, or by 0.04 × 10²¹ V/m² where it is small.", "The remaining notes are on the crystal's structure and ground state.", "The crystal's relaxation began in space group Fm-3m with 4 atoms in the primitive cell, and didn't keep that symmetry.", "We don't give a verdict on whether the magnetic order is decided, which is in doubt."]}, "run_times": {"this_property": ["r²SCAN single point with electric field gradients (8 atoms, 3,136 k-points): 69 s on 4 vCPUs (Intel Xeon).", "r²SCAN single point with electric field gradients on a coarser k-mesh as a check (8 atoms, 1,452 k-points): 60 s on 4 vCPUs (Intel Xeon).", "r²SCAN single point (8 atoms, 1,728 k-points): 46 s on 4 vCPUs (Intel Xeon).", "Together these used 12 vCPU-minutes."]}}